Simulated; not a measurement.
{"formula": "HgCd3Te4", "space_group": "I-42m", "property": "point defect", "of": {"defect": "Te vacancy"}, "method": {"name": "r²SCAN+rVV10 supercell at one k-point, searched from several starting structures in PBEsol, corrected for its size, and set against HSE06's band edges", "program": "VASP 6.6.1, with our DFT code for the band edges and the permittivity, and pydefect 0.10.1 for the correction", "known_error": "Seven anion vacancies' levels were 0.6 eV from measured ones on average; formation energies were 0.5 eV off for Schottky and Frenkel pairs, nearly all in halides, and a like calculation of neutral oxygen vacancies was 0.8 eV off."}, "notes": ["Charges from +2 to 0 were calculated, in a supercell of 48 atoms whose images lie 12.2 Å apart. There, at one mean-value k-point, away from Γ, VASP relaxed eight defect structures with PBEsol, and then, with r²SCAN+rVV10, the best at each charge that the defect held. A relaxation stops, often at its first step in the second functional, once it is predicted to gain under 4 meV more in the first or 8 meV in the second, and that gain is counted. One that runs out of steps may have up to 50 meV left. The size correction (after Kumagai and Oba) uses a static permittivity of 12.9.", "Only the nearest neighbours are listed, so longer bonds may be left out.", "The remaining notes are on the crystal's structure and ground state.", "Without spin–orbit coupling, a narrow gap in r²SCAN+rVV10 of a compound of Sb, Te, Hg or Tl can be too wide as well as too narrow.", "With spin–orbit coupling a gap in r²SCAN+rVV10 is usually too narrow, so it needn't be nearer the real one than the gap without."], "caution": "Some of these results are doubtful; see the notes after them.", "structure": {"cell": {"a": 6.518, "c": 13.042}, "sites": [["Hg", "2a", 0, 0, 0], ["Cd", "2b", 0, 0, 0.5], ["Cd", "4d", 0, 0.5, 0.25], ["Te", "8i", 0.2494, 0.2494, 0.3747]], "relaxed_in": "r²SCAN+rVV10", "starting_structure": "a calculated one from the Alexandria database"}, "values": {"host_band_gap_eV": 1.15, "stable_charges": [2, 0], "further_charges_may_be_stable": true, "transition_levels": [{"charges": "+2/0", "above_valence_band_eV": 0.48, "below_conduction_band_eV": 0.67}], "formation_energy_with_fermi_level_at_valence_band_top_eV": {"+2": 0.81, "0": 1.77}, "formation_energy_with_fermi_level_in_mid_gap_eV": 1.77, "growth_for_these_energies": {"favours_the_defect": "most", "chemical_potentials_from_elements_at_0_K_eV": {"Te": -0.32}, "in_equilibrium_with": ["elemental Hg", "solid CdTe from the Materials Project"]}, "opposite_growth": {"chemical_potentials_from_elements_at_0_K_eV": {"Te": 0.0}, "in_equilibrium_with": ["elemental Te"], "adds_to_formation_energy_eV": 0.32}}, "ground_state": {"method": "r²SCAN+rVV10", "program": "our DFT code", "energy_above_hull_meV_per_atom": 3, "magnetic_order": "none"}, "notes_on_the_results": {"notes": ["Aligned by the mean electrostatic potential, HSE06's valence-band top lies 0.21 eV below r²SCAN+rVV10's, and its conduction-band bottom 0.20 eV above r²SCAN+rVV10's, whose gap is 0.73 eV with the supercell's settings. These values leave out spin–orbit coupling, which narrows the ground state's gap by 0.25 eV. Unless it is said below, a deep level stays put while those edges move, so its depth changes by that edge's shift.", "The level (+2/0) takes more than one electron at once (negative U), and there the charge +1 lies at most 0.48 eV higher (as 0 with a free hole).", "At a charge of +2, its 3 nearest Cd (at first 2.82 Å away) move about 0.65 Å outwards, and its nearest Hg (at first 2.83 Å away) moves about 0.7 Å outwards. At a charge of 0, one Hg atom nearby moves 1.8 Å towards the site, and then has 1 Cd at 2.84 Å and 2 Te at 3.35 Å.", "These energies put the crystal 3 meV per atom above its competing phases of other formulas, which is within the functional's error, so it is taken as level with them, which narrows the chemical potentials' range or fixes them.", "No run was made at a negative charge, since the search stops where PBEsol shows no level of the defect's own for more electrons, so such a state isn't ruled out.", "Another form of this crystal is 1 meV per atom lower, so this one may be unstable to a distortion that this supercell can't hold."]}, "run_times": {"this_property": ["Our DFT code, r²SCAN single point, 2 runs (8 atoms): 5 s (32 k-points) and 15 s (147 k-points) on 4 vCPUs (Intel Xeon 6975P-C).", "Our DFT code, r²SCAN single point with band energies, 3 runs (8 atoms, 75 k-points): from 7 s (bands at 4 k-points) to 22 s (bands at 61 k-points) on 4 vCPUs (AMD EPYC), summing to 49 s.", "Our DFT code, HSE06 single point (8 atoms, 75 k-points): 80 s on 16 vCPUs (Intel Xeon).", "Our DFT code, r²SCAN DFPT Γ-point phonons, permittivity and Born charges with their ground state (8 atoms, 147 k-points, further k-points of its own for the field's response): 69 s on 16 vCPUs (AMD EPYC).", "pydefect, finite-size charge corrections, 11 runs: 1 to 3 s each on 4 vCPUs, summing to 24 s.", "Its runs, timed or not, include those on the perfect crystal, and any on an element, but not those behind its hull of competing phases."]}}